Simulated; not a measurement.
{"formula": "C32H22F10N2O6", "space_group": "P-1", "property": "doping limits", "method": {"name": "r²SCAN+rVV10 supercells of the charged native defects, at one k-point, corrected for their size, and set against HSE06's band edges", "program": "VASP 6.6.1, with our DFT code for the band edges and the permittivity, and pydefect 0.10.1 for the correction", "known_error": "Where two crystals' limits differed by 0.75 eV or more, the one with the lower value had reached the higher measured carrier density in 26 of 26 p-type pairs, mostly against three oxides, and 36 of 47 n-type ones, and in wide gaps the limits can be too hopeful by 0.7 eV or more."}, "notes": ["A limit is the Fermi level at which the first of these native defects costs nothing, and says nothing of whether a dopant dissolves or is shallow. The growth may be as rich in F as the element is at 0 K, and isn't limited by the hot gas.", "The remaining notes are on the crystal's structure and ground state.", "In a crystal of molecules, the gap in r²SCAN+rVV10 was typically 35 to 45% narrower than by G₀W₀ in our tests."], "caution": "Some of these results are doubtful; see the notes after them.", "structure": {"cell": {"a": 6.754, "b": 8.223, "c": 13.273, "alpha": 91.39, "beta": 106.18, "gamma": 90.93}, "sites": [["C", "2i", 0.0173, 0.0225, 0.058], ["C", "2i", 0.1556, 0.247, 0.1858], ["C", "2i", 0.1639, 0.1621, 0.2767], ["C", "2i", 0.2057, 0.4133, 0.1925], ["C", "2i", 0.2201, 0.2439, 0.374], ["C", "2i", 0.2364, 0.1508, 0.4716], ["C", "2i", 0.2378, 0.4296, 0.8673], ["C", "2i", 0.2594, 0.4963, 0.2893], ["C", "2i", 0.2653, 0.4104, 0.3795], ["C", "2i", 0.2574, 0.5908, 0.71], ["C", "2i", 0.2859, 0.5798, 0.8182], ["C", "2i", 0.3129, 0.6747, 0.296], ["C", "2i", 0.2942, 0.7344, 0.6652], ["C", "2i", 0.3547, 0.7216, 0.8796], ["C", "2i", 0.3646, 0.8714, 0.7282], ["C", "2i", 0.3961, 0.8647, 0.8357], ["H", "2i", 0.1226, 0.2407, 0.0254], ["H", "2i", 0.1276, 0.0334, 0.272], ["H", "2i", 0.1474, 0.0365, 0.4544], ["H", "2i", 0.184, 0.2215, 0.5295], ["H", "2i", 0.1988, 0.4778, 0.1215], ["H", "2i", 0.1786, 0.207, 0.8428], ["H", "2i", 0.2481, 0.7323, 0.2212], ["H", "2i", 0.2567, 0.7367, 0.356], ["H", "2i", 0.3041, 0.4747, 0.4552], ["H", "2i", 0.3969, 0.1208, 0.5085], ["H", "2i", 0.48, 0.6947, 0.317], ["O", "2i", 0.0287, 0.0744, 0.8822], ["O", "2i", 0.207, 0.4294, 0.9535], ["O", "2i", 0.2301, 0.2968, 0.808], ["N", "2i", 0.1005, 0.1719, 0.085], ["F", "2i", 0.1888, 0.4654, 0.6436], ["F", "2i", 0.2607, 0.7415, 0.5616], ["F", "2i", 0.3851, 0.7245, 0.9829], ["F", "2i", 0.4016, 0.0092, 0.6864], ["F", "2i", 0.4688, 0.9965, 0.8954]], "relaxed_in": "r²SCAN+rVV10", "starting_structure": "a measured one from the Crystallography Open Database"}, "values": {"host_band_gap_eV": 3.54, "p_type_limit_above_valence_band_eV": 0.95, "n_type_limit_below_conduction_band_eV": 1.11, "growth_for_these_limits": "the only one that competing phases leave"}, "ground_state": {"method": "r²SCAN+rVV10", "program": "our DFT code", "energy_above_hull_meV_per_atom": 299, "magnetic_order": "none"}, "notes_on_the_results": {"notes": ["The limits are from vacancies of C, H, O, N and F; the vacancy of a whole C₇HO₂F₅ group; interstitial C, H, O, N and F; the antisites C on H, C on O, C on N, C on F, H on C, H on O, H on N, H on F, O on C, O on H, O on N, O on F, N on C, N on H, N on O, N on F, F on C, F on H, F on O and F on N. Of the sites of C, H and F, only three each were calculated. Net charges are in brackets, with any spin. The elements' usual charges are no guide here, so each is taken with its electrons paired at growing charges of both signs, up to one that is too great for it, and beyond 4 only as far as its ions' full charges lead. Unpaired electrons are tried where one of those states has a level for them. A listed state needn't be the defect's stable one anywhere in the gap, and at a high charge may include carriers that the host traps beside it. A defect that rebuilds its bonds in a way that wasn't calculated may cost less, which would make a limit too hopeful. No group was calculated as an interstitial. The supercell has 144 atoms, and its images lie 10.6 Å apart. There, at one mean-value k-point, away from Γ, VASP relaxed 637 defect structures with PBEsol, and then, with r²SCAN+rVV10, each defect's best at each charge that it held. A relaxation stops, often at its first step in the second functional, once it is predicted to gain under 4 meV more in the first or 8 meV in the second, and that gain is counted. One that runs out of steps may have up to 50 meV left. The size correction (after Kumagai and Oba) uses a static permittivity of 2.4 to 3.6 by axis.", "Aligned by the mean electrostatic potential, HSE06's valence-band top lies 0.36 eV below r²SCAN+rVV10's, and its conduction-band bottom 0.38 eV above r²SCAN+rVV10's, whose gap is 2.79 eV with the supercell's settings. The chemical potentials are bounded by the crystal's competing phases, calculated in our DFT code with r²SCAN+rVV10 at 0 K, and by H₂, N₂ and O₂ at 1000 K and 1 bar, with free energies from CODATA and the NIST-JANAF tables. Any lower form of its own formula is ignored. These energies put the crystal 299 meV per atom above its competing phases of other formulas, so it is taken as level with them, which narrows the chemical potentials' range or fixes them. No growth is in equilibrium with so unstable a crystal. Its own atoms' chemical potentials are on average 0.30 eV higher than those that are used, and one element's may be many times that, which could shift a limit either way.", "p-type limit: 0.95 eV, counted from the valence-band top into the gap. With the Fermi level there, N on C (+) costs nothing. This is with chemical potentials, counted from the elements at 0 K, of 0.00 eV for C, −0.64 eV for H, −2.08 eV for O, −0.63 eV for N and −2.82 eV for F, in equilibrium with elemental C, solid CO₂ from the Materials Project, solid NH₄(HF)₃F from the Materials Project, solid NH₄HF₂ from the Materials Project and solid (H₃O)F from the Materials Project. By these energies the crystal can't form from H₂, N₂ and O₂ at 1000 K and 1 bar (−0.71 eV for H, −1.03 eV for N and −1.10 eV for O).", "In that growth, with the Fermi level at the valence-band top, the formation energies, in the order in which the donors would pin it, are −0.95 eV for N on C (+), −0.07 eV for interstitial H (+), 0.09 eV for F on O (+), 0.22 eV for H on O (+), 0.62 eV for the H vacancy (+), 0.64 eV for O on F (+), 0.67 eV for O on H (+), 0.77 eV for the F vacancy (+), 1.76 eV for interstitial C (2+), 0.88 eV for H on C (+), 1.14 eV for interstitial C (+, spin 1/2), 3.58 eV for N on F (2+), 3.78 eV for C on H (2+, spin 1/2), 3.87 eV for N on H (2+), 1.96 eV for N on O (+), 1.97 eV for interstitial F (+), 2.23 eV for C on N (+), 2.34 eV for N on F (+, spin 1/2), 2.39 eV for F on N (+, spin 1/2), 2.44 eV for N on H (+, spin 1/2), 2.59 eV for C on F (+), 2.75 eV for the N vacancy (+), 5.51 eV for O on C (2+), 3.27 eV for C on H (+) and 3.47 eV for interstitial N (+). Where a defect costs more at a greater charge, by these energies it never takes that charge with the Fermi level in the gap. For the C vacancy (2+), the O vacancy (2+), a lower form of interstitial H (+), a lower form of interstitial N (+), interstitial N (3+), a lower form of interstitial F (+), a lower form of C on H (+), C on H (3+), C on O (2+), H on N (2+), a lower form of O on C (2+), O on C (+), a lower form of O on H (+), O on N (+), a lower form of N on O (+), F on C (+), F on C (3+) and F on N (2+) there is only a rough estimate from PBEsol, by which each would pin the Fermi level later. N on C (+) has 3 H at 1.04 Å, where C had 3 H at 1.09 Å, and lies 0.7 Å off the site, and 2 H atoms have moved 1.0 to 1.2 Å off their sites.", "n-type limit: 1.11 eV, counted from the conduction-band bottom into the gap. With the Fermi level there, O on F (−) costs nothing. This is in the same growth.", "In that growth, with the Fermi level at the conduction-band bottom, the formation energies, in the order in which the acceptors would pin it, are −1.11 eV for O on F (−), −0.34 eV for N on C (−), −0.08 eV for O on H (−), −0.06 eV for C on N (−), 0.01 eV for the H vacancy (−), 0.09 eV for interstitial H (−), 0.10 eV for the F vacancy (−), 0.27 eV for the N vacancy (−), 1.19 eV for F on H (2−), 0.66 eV for N on O (−), 1.98 eV for O on C (2−), 1.10 eV for H on O (−), 1.24 eV for O on C (−, spin 1/2), 1.31 eV for N on F (−, spin 1/2), 2.69 eV for interstitial C (2−), 2.77 eV for the C vacancy (2−), 1.45 eV for F on O (−), 1.52 eV for H on C (−), 1.62 eV for F on H (−, spin 1/2), 1.80 eV for interstitial N (−), 1.94 eV for the C vacancy (−, spin 1/2), 1.97 eV for interstitial C (−, spin 1/2), 3.97 eV for C on O (2−), 4.13 eV for interstitial O (2−), 4.17 eV for N on H (2−), 2.13 eV for O on N (−), 2.54 eV for C on F (−), 2.58 eV for N on H (−, spin 1/2), 2.80 eV for C on O (−, spin 1/2), 4.80 eV for C on H (−, spin 1) and 5.76 eV for F on C (−). Where a defect costs more at a greater charge, by these energies it never takes that charge with the Fermi level in the gap. For a lower form of the C vacancy (2−), the O vacancy (2−), a lower form of interstitial O (2−), interstitial O (−), interstitial N (3−), interstitial F (−), a lower form of C on H (−, spin 1), a lower form of H on C (−), H on C (3−), H on N (2−), a lower form of O on N (−), N on H (4−), N on F (2−), a lower form of F on C (−), F on C (3−) and F on N (2−) there is only a rough estimate from PBEsol, by which each would pin the Fermi level later. O on F (−) has 1 C at 1.26 Å, where F had 1 C at 1.32 Å.", "HSE06 often falls short in a gap this wide. DD-RSH-CAM, a hybrid whose exact exchange follows the crystal's screening in r²SCAN, puts the band edges 5.3 eV apart, by our DFT code and without spin–orbit coupling. In oxides that is often 0.5 eV or more too wide. With its edges in place of HSE06's, the same defects would give a p-type limit of 1.88 eV and an n-type limit of 1.95 eV. In our tests on four oxides and nitrides, published n-type limits lay within about 0.2 eV of DD-RSH-CAM's, and three p-type ones between the two hybrids'.", "The C vacancy (4+), the H vacancy (3+), the H vacancy (2+), the O vacancy (4+), the O vacancy (3+), the N vacancy (3+), the N vacancy (2+), the F vacancy (3+), the F vacancy (2+), the C₇HO₂F₅ vacancy (2+), the C₇HO₂F₅ vacancy (+), interstitial C (4+), interstitial C (3+), interstitial H (3+), interstitial H (2+), interstitial O (2+), interstitial O (+), interstitial F (3+), interstitial F (2+), C on O (4+), C on N (3+), C on N (2+), C on F (3+), C on F (2+), H on C (3+), H on C (2+), H on O (3+), H on O (2+), H on N (4+), H on F (2+), H on F (+), O on C (4+), O on H (3+), O on H (2+), O on N (3+), O on F (3+), O on F (2+), N on C (3+), N on C (2+), N on H (4+), N on H (3+), N on O (3+), N on F (4+), N on F (3+), F on H (2+), F on H (+), F on O (3+), F on O (2+) and F on N (4+) are left out, since each doesn't hold that charge here, and takes electrons from the valence band or from distant atoms. The C vacancy (4−), the C vacancy (3−), the H vacancy (3−), the H vacancy (2−), the O vacancy (4−), the N vacancy (3−), the F vacancy (3−), the F vacancy (2−), the C₇HO₂F₅ vacancy (2−), interstitial C (4−), interstitial C (3−), interstitial H (3−), interstitial H (2−), interstitial O (4−), interstitial F (3−), interstitial F (2−), C on H (3−), C on H (2−), C on O (4−), C on O (3−), C on N (3−), C on F (3−), C on F (2−), H on O (3−), H on O (2−), H on N (4−), H on F (2−), H on F (−), O on C (4−), O on C (3−), O on H (3−), O on H (2−), O on N (3−), O on F (3−), O on F (2−), N on C (3−), N on C (2−), N on O (3−), N on O (2−), N on F (4−), N on F (3−), F on C (5−), F on C (4−), F on H (4−), F on H (3−), F on O (3−) and F on N (4−) are left out, since each doesn't hold that charge here, and gives electrons to the conduction band or to distant atoms. Whether a defect holds a charge was tested only in PBEsol or r²SCAN, so a state that is left out might be held with the Fermi level between r²SCAN's band edge and HSE06's. One of the runs for each of O on C (2+) and O on C (4+) gave no usable energy, so a cheaper form may have been missed. A hole or an electron in a wide orbital that is made of a band's own states is taken to move with that band's edge from r²SCAN to HSE06. The formation energies above include that change, which is 0.73 eV for C on N (+), 0.73 eV for N on O (+), 0.73 eV for N on F (2+), 0.36 eV for N on F (+, spin 1/2), 0.77 eV for interstitial O (2−), 0.38 eV for C on H (−, spin 1), 0.77 eV for N on H (2−) and 0.38 eV for N on H (−, spin 1/2).", "The remaining notes are on the crystal's structure and ground state.", "Its volume ends 6% smaller than in the measured structure from which it began. The calculation leaves out thermal and zero-point expansion."]}, "run_times": {"this_property": ["Our DFT code, r²SCAN single point, 2 runs (72 atoms): 9 s (18 k-points) and 39 s (72 k-points) on 16 vCPUs (Intel Xeon).", "Our DFT code, r²SCAN single point with band energies, 4 runs (72 atoms): from 25 s (18 k-points, bands at 45 k-points) to 77 s (18 k-points, bands at 95 k-points) on 16 vCPUs (Intel Xeon), summing to 3.1 min.", "Our DFT code, HSE06 single point with band energies (72 atoms, 12 k-points, bands at 2 k-points): 4.4 min on 32 vCPUs (Intel Xeon).", "Our DFT code, r²SCAN DFPT Γ-point phonons, permittivity and Born charges with their ground state (72 atoms, 24 k-points, further k-points of its own for the field's response): 5.8 min on 16 vCPUs (Intel Xeon).", "pydefect, finite-size charge corrections, 699 runs: 2 to 5 s each on 4 vCPUs, summing to 28 min.", "Our DFT code, r²SCAN DFPT permittivity and Born charges with their ground state (72 atoms, 24 k-points, further k-points of its own for the field's response): 79 s on 16 vCPUs (Intel Xeon).", "Our DFT code, RPA@r²SCAN dielectric matrix at one q-point with its ground state (72 atoms, 2 k-points, 2,951 empty bands, 100 eV screening cutoff): 10 min on 16 vCPUs (Intel Xeon).", "Our DFT code, DD-RSH-CAM single point (72 atoms, 12 k-points): 5.0 min on 32 vCPUs (Intel Xeon).", "Our DFT code, DD-RSH-CAM's screened stand-in single point with band energies (72 atoms, 12 k-points, bands at 2 k-points): 2.8 min on 32 vCPUs (AMD EPYC).", "Its runs, timed or not, include those on the perfect crystal, and any on an element, but not those behind its hull of competing phases."]}}